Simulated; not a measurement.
{"formula": "AlCr4Te8", "space_group": "F-43m", "property": "band gap", "method": {"name": "HSE06, without phonons or spin–orbit coupling", "program": "dft", "known_error": "In our tests HSE06 left no gap in two magnets that are measured to have one of about 1 eV or more."}, "notes": ["The calculation keeps the crystal's symmetry, so it could miss a gap that needs orbitals or charges to order, or atoms to pair.", "The remaining notes are on the crystal's structure and ground state.", "r²SCAN+rVV10 can give a metal moments that are too large, or that the real one lacks, and can choose the wrong order."], "values": {"band_gap_eV": 0.0}, "structure": {"cell": {"a": 11.238}, "sites": [["Al", "4a", 0, 0, 0], ["Cr", "16e", 0.3813, 0.3813, 0.3813], ["Te", "16e", 0.1346, 0.1346, 0.1346], ["Te", "16e", 0.6207, 0.6207, 0.6207]], "relaxed_in": "r²SCAN+rVV10", "starting_structure": "a guess, made by putting other elements into another crystal's structure, and relaxing or resizing it with learned potentials"}, "ground_state": {"method": "r²SCAN+rVV10", "program": "dft", "energy_above_hull_meV_per_atom": 15, "band_gap_eV": 0.0, "band_gap_with_spin_orbit_eV": 0.0, "magnetic_order": "ferromagnetic"}, "notes_on_the_results": {"notes": ["Neither spin has a gap at the Fermi level in HSE06.", "The remaining notes are on the crystal's structure and ground state.", "Spin–orbit coupling takes the ground state's density of states at the Fermi level from 0.39 to 0.30 per eV per atom."]}, "run_times": {"this_property": ["HSE06 single point with band energies (13 atoms, 4×4×4 k-mesh, bands at 3 k-points, spin-polarised): 2.3 min on 16 vCPUs (AMD EPYC).", "HSE06 single point with band energies (13 atoms, 4×4×4 k-mesh, bands at 3 k-points, spin-polarised): 95 s on 32 vCPUs (AMD EPYC).", "PBEsol+U single point, 6 runs (13 atoms, 2×2×2 k-mesh, spin-polarised): 8 to 13 s each on 4 vCPUs (AMD EPYC), summing to 66 s.", "PBEsol+U search for the lowest filling of the orbitals (13 atoms, 2×2×2 k-mesh, spin-polarised, light settings): 1.8 min on 4 vCPUs (AMD EPYC).", "Together these used 99 vCPU-minutes."]}}